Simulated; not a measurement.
{"formula": "Rb8I3Br4", "space_group": "C2/m", "property": "orbital make-up of the electronic states", "method": {"name": "r²SCAN+rVV10, with Löwdin's projections of the states", "program": "our DFT code", "known_error": "In our tests on 61 crystals, our DFT code and VASP agreed within 0.05 eV on a centre and 1 point on a share nine times in ten, but another choice of orbitals often changes a share by 10 to 60% of itself, and typically moves a centre by 0.1 eV, or by 0.3 for an early metal's d and 0.7 for a metal's p."}, "notes": ["Our DFT code projects the states on free atoms' orbitals, made orthogonal by Löwdin's method, and our own script averages over energy, so counts and shares are approximate.", "A shell's centre is the mean energy of the middle 80% of its filled states, over all its element's atoms, and its marks are the means around their 10% and 90% points. Its count includes its share of the bonds, so a formally empty shell has one too.", "Energies are from the valence-band top, and states are counted down to −17 eV. A shell may have gaps between its marks, so its centre is a mean and needn't be a level. Weight in a distant band can pull a mark far out, and the centre too.", "The shares of the highest filled and the lowest empty state are means over any states that are degenerate with them. Those within 0.3 eV can differ, since a flatter band nearby can outweigh that state.", "These states are calculated without spin–orbit coupling, which would split Br 4p, I 5p and Rb 4p.", "The remaining notes are on the crystal's structure and ground state.", "r²SCAN+rVV10 can choose the wrong magnetic order, or give one to a crystal that really has none."], "caution": "Some of these results are doubtful; see the notes after them.", "structure": {"cell": {"a": 14.146, "b": 14.156, "c": 10.006, "beta": 134.94}, "sites": [["Rb", "4g", 0, 0.2561, 0], ["Rb", "4h", 0, 0.2528, 0.5], ["Rb", "4i", 0.2579, 0, 0.5115], ["Rb", "4i", 0.2601, 0, 0.0075], ["I", "2a", 0, 0, 0], ["I", "4e", 0.25, 0.25, 0], ["Br", "2b", 0, 0.5, 0], ["Br", "2d", 0, 0.5, 0.5], ["Br", "4f", 0.25, 0.25, 0.5]], "relaxed_in": "r²SCAN+rVV10", "starting_structure": "a calculated one from the Alexandria database"}, "values": {"filled_shells": {"Rb 4p": {"electrons_per_atom": 6.0, "centre_eV": -13.15, "lower_mark_eV": -13.2, "upper_mark_eV": -13.0}, "I 5p": {"electrons_per_atom": 5.7, "centre_eV": -4.33, "lower_mark_eV": -4.8, "upper_mark_eV": -4.0}, "Br 4p": {"electrons_per_atom": 5.8, "centre_eV": -4.62, "lower_mark_eV": -4.9, "upper_mark_eV": -4.3}}, "shares_within_0.3_eV_of_the_valence_band_top_percent": {"Br 4p": 3, "I 5p": 3, "the rest": 94}, "shares_within_0.3_eV_of_the_conduction_band_bottom_percent": {"I 5p": 3, "Br 4p": 2, "the rest": 94}, "shares_of_the_highest_filled_state_percent": {"Br 4p": 4, "I 5p": 3, "the rest": 93}, "shares_of_the_lowest_empty_state_percent": {"I 5p": 2, "Br 4p": 1, "the rest": 96}}, "ground_state": {"method": "r²SCAN+rVV10", "program": "our DFT code", "energy_above_hull_meV_per_atom": 36, "magnetic_order": "antiferromagnetic"}, "notes_on_the_results": {"notes": ["The highest energy at which Rb 4p holds most of the states is −12.82 eV, and the next band begins 7.70 eV above that.", "The rest of the states lies in shells that aren't named, such as most elements' outer s, or in no orbital, as between the atoms. At the valence-band top and conduction-band bottom it is so large that the named shells are a poor description. Most metals' empty p shells aren't projected on, so their neighbours' counts and shares take in part of that weight.", "The remaining notes are on the crystal's structure and ground state.", "Each spin is spread over several atoms or lies between them. The spin density's absolute value adds up to 0.92 μB per formula unit, and the moments within atomic spheres, without their signs, to 0.09. The state that counts as parallel spins has a net moment of 0.99 μB per formula unit."]}, "run_times": {"this_property": ["Our DFT code, r²SCAN+rVV10 single point with density of states (30 atoms, 3×3×3 k-mesh, 144-point k-mesh for the density of states, spin-polarised): 9.4 min on 16 vCPUs (Intel Xeon)."]}}